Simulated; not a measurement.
{"material": "amorphous Sn₆₃Ga₂₂Zn₁₅ oxide", "nominal_atomic_percent": {"Ga": 8.03, "O": 63.5, "Sn": 22.99, "Zn": 5.47}, "how_its_cells_were_made": "The learned potential PET-MAD-S 1.6 cooled 6 melts of about 100 atoms (starting temperature 3100 to 3500 K) at 68 to 77 K/ps, with its pressure corrected to DFT's, to 45% of their starting temperature, and then to 300 K in a few ps. VASP, in r²SCAN+rVV10 without spin, then relaxed each glass's atoms and volume at 0 K. Springs kept the hot anions from pairing. So fast a quench leaves more disorder than a real glass has, and the composition may really crystallise or unmix.", "cell": "Number 4 of 6. One cell's values scatter about the glass's.", "atoms_in_the_cell": {"Ga": 8, "O": 64, "Sn": 23, "Zn": 6}, "structure": {"method": "A learned potential's quench, last relaxed in r²SCAN+rVV10 by our DFT code.", "cubic_cell_side_angstrom": 10.66, "positions_angstrom": {"Ga": [[1.81, 6.4, 9.42], [9.67, 6.71, 9.93], [0.89, 4.1, 0.5], [6.82, 9.35, 1.41], [9.23, 9.17, 3.31], [6.09, 8.8, 4.82], [1.15, 9.79, 8.45], [2.7, 3.29, 2.96]], "O": [[0.96, 0.17, 5.12], [7.87, 8.18, 2.44], [3.81, 6.5, 5.46], [8.95, 4.37, 5.57], [7.7, 9.67, 5.04], [9.28, 0.33, 3.36], [2.92, 8.48, 1.54], [1.23, 2.68, 9.94], [3.94, 0.53, 5.11], [4.8, 9.08, 3.52], [5.83, 8.16, 0.47], [4.26, 3.88, 2.1], [6.51, 3.86, 6.91], [3.28, 7.46, 9.42], [9.09, 1.22, 8.75], [7.49, 9.25, 7.65], [4.88, 9.03, 6.25], [7.98, 5.79, 9.57], [6.79, 2.97, 9.39], [1.52, 0.9, 7.7], [9.93, 8.21, 4.76], [9.12, 3.82, 8.35], [9.98, 5.05, 0.27], [2.75, 5.79, 7.75], [9.26, 2.48, 0.67], [5.24, 6.5, 2.53], [4.26, 0.83, 8.6], [8.68, 6.57, 6.91], [7.01, 7.2, 4.86], [0.17, 6.19, 8.49], [0.39, 2.56, 4.42], [5.31, 5.56, 9.85], [0.6, 0.39, 1.49], [6.65, 0.2, 9.39], [3.21, 3.53, 4.71], [8.19, 2.75, 3.28], [6.49, 2.19, 1.25], [10.15, 9.38, 7.57], [9.0, 1.66, 6.13], [4.08, 2.99, 10.04], [9.49, 5.81, 3.22], [6.64, 0.01, 2.75], [7.26, 4.81, 1.53], [6.4, 1.24, 6.61], [0.96, 3.63, 2.28], [2.39, 8.87, 7.26], [2.14, 6.02, 3.03], [3.78, 3.33, 7.27], [8.25, 10.31, 0.68], [0.61, 7.55, 10.47], [5.16, 8.71, 8.77], [10.57, 10.08, 9.91], [6.66, 4.83, 4.17], [2.33, 9.95, 9.98], [0.01, 8.37, 2.38], [1.02, 3.54, 6.98], [5.9, 6.54, 7.47], [4.75, 0.03, 0.87], [2.16, 8.39, 4.26], [5.66, 2.05, 4.02], [2.27, 5.16, 0.01], [0.77, 5.7, 5.46], [8.35, 8.12, 9.85], [2.89, 1.42, 2.73]], "Sn": [[5.71, 10.33, 7.66], [8.25, 1.25, 1.88], [0.31, 1.73, 6.26], [0.56, 6.97, 3.8], [8.84, 8.51, 6.38], [4.0, 8.98, 10.54], [7.85, 2.39, 7.65], [2.61, 9.82, 5.54], [5.46, 1.55, 10.28], [6.51, 7.13, 9.43], [3.63, 7.34, 3.25], [2.6, 4.85, 6.01], [7.23, 6.35, 2.91], [8.29, 4.02, 10.42], [7.13, 5.53, 6.05], [8.64, 10.02, 9.25], [6.13, 3.53, 2.75], [4.63, 0.49, 3.06], [1.04, 9.22, 0.85], [3.98, 7.4, 7.4], [10.17, 5.02, 7.06], [2.74, 2.28, 8.68], [9.8, 3.91, 3.74]], "Zn": [[4.68, 2.34, 5.75], [7.7, 1.0, 4.81], [5.26, 4.25, 8.45], [0.87, 0.95, 3.25], [4.12, 4.89, 0.47], [10.63, 1.32, 10.43]]}}, "density": {"method": "The volume that VASP's r²SCAN+rVV10 gave after the learned potential's quench.", "known_error": "It was 4% from the measured density (root mean square) in 45 oxide glasses and dense films.", "g_per_cm3": 6.45}, "thermal_conductivity": {"method": "Calculated by the harmonic theory of Allen and Feldman, in r²SCAN+rVV10 without spin, by our plane-wave PAW DFT code. That relaxed the cell's atoms again at its volume, to 0.003 eV/Å, and found its force constants by perturbation theory, at 500 eV and Γ. They were interpolated to 4×4×4 wavevectors, with the long-ranged forces of the Born charges. A mode's diffusivity sums its couplings to the others by the heat flux, and we gave that sum's delta function a Gaussian's standard deviation of 1 meV, which is four spacings of the lower half of the modes. The modes have Bose–Einstein statistics, and the structure is frozen at every temperature. Anharmonicity, the long free paths of sound waves, any electrons' heat and a film's interfaces are left out.", "known_error": "It usually reads low, and it failed its check on films. For about 55 bulk oxide glasses at room temperature, it gave a median 0.8 of the measured value, and 0.65 to 1.1 for eight in ten. About a quarter of those were measured as diffusivities, which we multiplied by our own heat capacities. For 19 oxide and nitride films the median was 0.8 too, but that range was 0.5 to 1.6, and it predicted the changes between one laboratory's films no better than assuming none. In–Zn and In–Ga–Zn oxides read 0.45 to 0.75, and no oxide of Hf or Zr could be checked. Other temperatures are nearly unchecked, and the cold values can be much lower still, as Si₃N₄'s was at 100 K.", "at_300_k_w_per_m_k": 0.904, "along_x_y_and_z_at_300_k_w_per_m_k": [0.935, 0.904, 0.873], "by_temperature_w_per_m_k": {"100 K": 0.478, "150 K": 0.649, "200 K": 0.766, "250 K": 0.847, "300 K": 0.904, "400 K": 0.974, "500 K": 1.01, "600 K": 1.04}}, "dielectric_response": {"method": "Perturbation theory in r²SCAN+rVV10 by our DFT code, on a shifted 2×2×2 mesh, with the ions' part from the harmonic modes at Γ. One soft mode can dominate that part in a cell.", "known_error": "These weren't themselves checked against measurements. In 356 oxide cells both constants were a median 2% above those of a method in VASP, whose static constant erred by about 25% against measured oxides. That one was 1.6 to 1.8 times too high for five of nine films with much La or Zr, and only 0.4 to 0.6 of the four highest measured constants, those of Nb₂O₅, SrTa₂O₆, LaLuO₃ and a bismuth borate.", "electronic_dielectric_constant": 4.32, "static_dielectric_constant": 17.1, "mean_born_charges_e": {"Ga": 3.09, "O": -2.09, "Sn": 4.13, "Zn": 2.33}}, "run_times": ["r²SCAN+rVV10 relaxation, perturbation theory with a field and Allen–Feldman sums in our DFT code (101 atoms): 770 s on 16 vCPUs (AMD EPYC)."]}